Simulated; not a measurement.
{"formula": "KNiPO4·H2O", "space_group": "Pmn2_1", "property": "band gap", "method": {"name": "HSE06, without phonons or spin–orbit coupling", "program": "dft", "known_error": "In our tests on 44 magnetic insulators of 3d metals, HSE06 missed the measured gap, mostly an edge of absorption, by 0.7 eV on average, and was usually too wide."}, "notes": ["Whether the gap is direct is judged in the zone of the magnetic cell, which is twice as large as the crystal's primitive cell and folds its bands.", "Excitations within a partly filled d shell can absorb light far below this gap.", "The remaining notes are on the crystal's structure and ground state.", "r²SCAN+U can choose the wrong magnetic order, or give one to a crystal that really has none."], "structure": {"cell": {"a": 5.544, "b": 8.208, "c": 4.723}, "sites": [["K", "2a", 0, 0.0459, 0], ["Ni", "2a", 0, 0.4837, 0.1341], ["H", "4b", 0.1403, 0.308, 0.5515], ["P", "2a", 0, 0.7104, 0.5596], ["O", "2a", 0, 0.2911, 0.4296], ["O", "2a", 0, 0.6814, 0.8792], ["O", "2a", 0, 0.8916, 0.4966], ["O", "4b", 0.2221, 0.6243, 0.4155]], "relaxed_in": "r²SCAN+U (U = 2.4 eV on Ni)", "starting_structure": "a calculated one from the Materials Project"}, "values": {"band_gap_eV": 5.53, "gap_type": "indirect, but nearly direct", "least_direct_gap_eV": 5.55, "sizes_of_the_largest_moments_within_atomic_spheres_μB": {"Ni": 1.73}}, "ground_state": {"method": "r²SCAN+U", "program": "dft", "energy_above_hull_meV_per_atom": 0, "band_gap_eV": 4.26, "magnetic_order": "antiferromagnetic"}, "run_times": {"this_property": ["HSE06 single point with band energies (40 atoms, 16 k-points, bands at 2 k-points, spin-polarised): 2.2 min on 16 vCPUs (AMD EPYC)."]}}